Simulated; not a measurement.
{"formula": "Sr2CuO2(CO3)", "space_group": "I4/m", "property": "effective masses", "method": {"name": "r²SCAN without spin–orbit coupling or phonons, as the bare bands' conductivity masses, averaged over each edge's carriers at 300 K", "program": "The DFT code and BoltzTraP2 26.3.1", "known_error": "We have no test on magnets, whose masses depend strongly on the functional."}, "notes": ["A carrier's mass is the harmonic mean over directions.", "The distance to the next band is the least at one k-point, among the states within 0.1 eV of the edge.", "The moments are held in their order, which a real crystal may have lost at 300 K. Another order, even of nearly the same energy, can halve or double a heavy mass.", "Values are capped at 50 mₑ. A heavier mass is only rough, and the interpolation's noise can make it far too light.", "Coordinates of k are in the reciprocal axes of the conventional cell.", "The remaining notes are on the crystal's structure and ground state.", "r²SCAN can choose the wrong magnetic order, or give one to a crystal that really has none."], "caution": "Some of these results are doubtful; see the notes after them.", "values": {"electron_mass_mₑ": 1.1, "electron_masses_by_direction_mₑ": {"in the ab plane": 0.74, "along c": 8.7}, "electron_density_of_states_mass_mₑ": 1.5, "effective_density_of_conduction_states_at_300_K_per_cm3": 4.5e+19, "conduction_bottom_at": "zone-boundary point k = (0, 0, 1)", "distance_to_the_next_conduction_band_of_its_spin_eV": 1.68, "hole_mass_mₑ": 0.56, "hole_masses_by_direction_mₑ": {"in the ab plane": 0.37, "along c": "over 50"}, "hole_density_of_states_mass_mₑ": 1.7, "effective_density_of_valence_states_at_300_K_per_cm3": 5.6e+19, "valence_top_at": "zone-boundary point k = (0.5, 0.5, 0)", "distance_to_the_next_valence_band_of_its_spin_eV": 0.0}, "structure": {"cell": {"a": 7.788, "c": 15.052}, "sites": [["Sr", "4e", 0, 0, 0.1285], ["Sr", "4e", 0, 0, 0.3518], ["Sr", "8g", 0, 0.5, 0.1357], ["Cu", "8f", 0.25, 0.25, 0.25], ["C", "8h", 0.2448, 0.2641, 0], ["O", "8h", 0.0784, 0.2659, 0], ["O", "16i", 0.0001, 0.2499, 0.2397], ["O", "16i", 0.1744, 0.2368, 0.4258]], "relaxed_in": "r²SCAN", "starting_structure": "a calculated one from the Alexandria database"}, "ground_state": {"method": "r²SCAN", "program": "dft", "energy_above_hull_meV_per_atom": 23, "magnetic_order": "antiferromagnetic"}, "notes_on_the_results": {"notes": ["Holes, whose edge lies at the zone-boundary point k = (0.5, 0.5, 0): 0.37 mₑ in the ab plane and 680 along c, with a harmonic mean of 0.56. Their density-of-states mass, with all bands and valleys, is 1.72 mₑ. At the edge's own wavevector, the next band of its spin lies 0.06 eV lower. Among the states within 0.1 eV of the edge, that vertical distance falls to zero.", "The gap of these bands, 0.54 eV, is well under HSE06's, 2.76, but HSE06 can overstate the gaps of such compounds, so either may be the nearer.", "The remaining notes are on the crystal's structure and ground state.", "Without a U, the gap in r²SCAN of a compound with moments on an open d shell can be several times too narrow."]}, "run_times": {"this_property": ["r²SCAN single point with band energies, 6 runs (36 atoms, 5×5×5 k-mesh, spin-polarised): from 89 s (bands at 258 k-points) to 4.3 min (bands at 320 k-points) on 16 vCPUs (Intel Xeon), summing to 15 min.", "BoltzTraP2, band interpolation and Boltzmann transport (36 atoms, 6 bands, 787 irreducible k-points): 18 s on 4 vCPUs (AMD EPYC).", "Together these used 3.9 vCPU-hours."]}}